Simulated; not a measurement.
{"formula": "Y5Mg", "space_group": "P4/mmm", "property": "Bader charges", "method": {"name": "r²SCAN, with Bader's analysis of the density", "program": "our DFT code", "known_error": "In our tests on over 100 crystals, our DFT code's and VASP's mean charges of an element differed by 0.01 e in the median, and by about 0.3 e at most, in perchlorates, where our DFT code's match a calculation with all the electrons."}, "notes": ["A Bader charge is not an oxidation state: in a salt it's usually smaller, and in an alloy it also counts how the atoms share the space.", "Our own script averages the atoms' charges, and gives any maximum of the density on a bond between two like atoms of a non-metal or metalloid to those atoms.", "The remaining notes are on the crystal's structure and ground state.", "r²SCAN can give a metal moments that are too large, or that the real one lacks, and can choose the wrong order."], "caution": "Some of these results are doubtful; see the notes after them.", "values": {"mean_charges_e": null}, "structure": {"cell": {"a": 3.753, "c": 13.428}, "sites": [["Y", "1a", 0, 0, 0], ["Y", "2g", 0, 0, 0.3525], ["Y", "2h", 0.5, 0.5, 0.1743], ["Mg", "1d", 0.5, 0.5, 0.5]], "relaxed_in": "r²SCAN", "starting_structure": "a calculated one from the Alexandria database"}, "ground_state": {"method": "r²SCAN", "program": "our DFT code", "energy_above_hull_meV_per_atom": 34, "magnetic_order": "antiferromagnetic", "kind_of_order_is_decided_in_this_method": false}, "notes_on_the_results": {"notes": ["A run for this analysis departs from the ground state's: the energy differs by over 25 meV per atom and a moment differs by 0.32 μB. So one of the two isn't converged, or they are in different states. For that reason its figures, which follow, don't count as the crystal's values.", "Bader charges, in e, as each element's mean: Mg −0.99.", "The density has maxima away from the nuclei, whose 0.71 electrons per formula unit belong to no atom.", "Some are so faint that a small change of the density could remove them. Y has +0.34 e with them and about +0.20 without, so its charge is not settled.", "The atoms' regions have mean volumes, in Å³, of: Y 30.0 and Mg 32.1. They leave out 4% of the cell, where the density is under 0.001 electrons per bohr³ or belongs to no atom.", "The remaining notes are on the crystal's structure and ground state.", "The magnetic order is undecided, since the lowest states are too close to rank with confidence.", "Against the structure on which the magnetic orders were first compared, the lowest one's relaxation strains the crystal by up to 1.7% and shifts atoms by up to 0.08 Å."]}, "run_times": {"this_property": ["Our DFT code, r²SCAN single point with Bader charges, 2 runs (6 atoms, 484 k-points, spin-polarised): 3.3 to 4.3 min each on 4 vCPUs (AMD EPYC)."]}}